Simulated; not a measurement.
{"title": "NH₃(g) → NH₂* + H*, at an adatom and the nearest rest atom (bare Ga and bare N) on GaN(000-1)-2×2 with Ga adatoms", "sort": "dissociative adsorption", "process": "epitaxy on GaN from the vapour, or its doping, pretreatment or contamination", "equation": "NH₃(g) → NH₂* + H*", "surface": "GaN(000-1)-2×2 with Ga adatoms: the face that ends in N, with one adatom over a hollow and one rest atom in each 2×2 unit. It is clean. The site is an adatom and the nearest rest atom (Ga and N), which are bare. In the equation, * marks a group on the surface.", "molecules": ["ammonia"], "series": [{"series": "dissociative adsorption, as the face changes (reaction: NH₃(g) → NH₂* + H*; crystal: GaN; cover of the other sites: none)", "what_changes": "the face", "here": "(000-1)-2×2 with metal adatoms, at an adatom and the nearest rest atom (bare Ga and bare N)"}, {"series": "dissociative adsorption, as the reaction changes (crystal: GaN; face: (000-1)-2×2 with metal adatoms; cover of the other sites: none; at an adatom and the nearest rest atom (bare Ga and bare N))", "what_changes": "the reaction", "here": "NH₃(g) → NH₂* + H*"}, {"series": "dissociative adsorption, as the crystal changes (reaction: NH₃(g) → NH₂* + H*; face: (000-1)-2×2 with metal adatoms; cover of the other sites: none; site: an adatom and the nearest rest atom)", "what_changes": "the crystal", "here": "GaN, at an adatom and the nearest rest atom (bare Ga and bare N)"}], "method": {"slab": "The slab has 8 atomic layers, and was built at the bulk's r²SCAN+rVV10 lattice constants. Its lowest two layers are held, as is the underside's ending of H on three dangling bonds in four and NH₃ on the fourth. The top's reconstruction and cover were chosen, and weren't tested against others. For this record DFT relaxed all but the 45 held atoms of the slab's 120 (Ga₅₁N₅₁H₁₈), in a periodic cell of 11.01 by 11.01 Å at 120° (1.05 nm²) that is 27.5 Å high.", "dft": "Plane-wave PAW DFT in our DFT code, with a cutoff of 510 eV (around which the plane waves fade out), a 2×2 mesh of k-points shifted from Γ by 0.5 and 0.5 of a step, Gaussian smearing of 0.02 eV and a dipole correction. Each gas is one molecule in a box, at the same cutoff. Structures were converged on r²SCAN+rVV10's own forces, to 0.03 eV/Å unless a doubt says otherwise, by our optimiser, in which a learned potential only chooses the next point. Each energy is then a single point with a search for lower electronic states, magnetic ones included. The values in HSE06-D3(BJ), rev-vdW-DF2 and RPBE are such single points on r²SCAN+rVV10's structures, and not those methods' own minima or saddles. RPBE has no dispersion term, so can put a state that dispersion binds, as it does a large adsorbed molecule, far too high.", "search": "Paths were searched with the potential PET-MAD (PET-MAD-S 1.6, learned from r²SCAN without spin), with D3(BJ) added. From 2 choices of reacting atoms it relaxed 96 poses with the bonds half made, tried to climb from 4 of them to saddles, and drove the bonds from 10 other starts, and found 9 paths, repeats included. The choices were of these sorts: NH₂ goes to the Ga adatom and H to the N rest atom; NH₂ goes to the N rest atom and H to the Ga adatom. One of the lowest paths was then tried in DFT. Each saddle has a negative curvature in DFT, and was followed down on both sides. A lower path, or another reaction altogether, may exist. Any barrier between the gas and the path's start wasn't searched for in DFT.", "zero_point_terms": "They are harmonic, from the vibrations of 12 atoms at and around the reacting bonds, with all the others held. Each is for r²SCAN+rVV10's own states, and needn't suit a method whose value is between others.", "warnings": "The optimiser's points go through the program's interface for dynamics, which can warn of a trajectory's energy whenever the search jumps to an unrelated structure. A real change of electronic state at a given structure shows against its single point, and is then listed as a doubt."}, "known_errors": ["This sort of step missed our check against measurements. Against 3 measured activation energies of hydrides' and HCl's sticking on Si(001) and Ge(001), with zero-point terms added and the lowest of our mechanisms for each, r²SCAN+rVV10 was off by 0.33 eV on average (98% of their mean size), and too low in each. On the same structures the error was 0.26 eV (77%) in HSE06-D3(BJ), 0.21 eV (62%) in rev-vdW-DF2, 0.19 eV (57%) in RPBE. An apparent activation energy of sticking is only a rough measure of the saddle's energy from the gas.", "In 94 random steps of this kind, a second search with two to four times the tries found a path more than 0.1 eV lower, or one with no barrier, in 6, where barriers averaged 1.0 eV. Six slower ones hadn't ended, and neither search can find a mechanism that wasn't among its routes.", "On our structures, mostly of non-metals, VASP's single points repeated 133 of r²SCAN+rVV10's barriers to 0.008 eV on average (1% of their mean size), and 159 reaction energies to 0.012 eV (1%). A finer k-mesh moved such values by under 0.01 eV on average (under 1%), and by 0.17 eV at most.", "Energies are electronic ones, extrapolated to no smearing, with no zero-point, thermal or entropy terms and no spin–orbit coupling. They hold for this slab and coverage, and the slab's size wasn't varied for this case."], "reacting_bonds": {"site_and_mechanism": "NH₂ goes to the Ga adatom and H to the N rest atom", "bonds_to_form": ["N121–Ga119", "H122–N4"], "bonds_to_break": ["N121–H122"]}, "outcome": "One saddle was found on the path.", "values": [{"quantity": "barrier", "definition": "The energy of the saddle less that of the path's start.", "eV": {"r²SCAN+rVV10": 0.22, "HSE06-D3(BJ)": 0.23, "rev-vdW-DF2": 0.13, "RPBE": 0.21}, "agreement": "The slab's 3 methods with dispersion span 0.10 eV, or 45% of r²SCAN+rVV10's value.", "zero_point_term_to_add_eV": {"r²SCAN+rVV10": -0.14}}, {"quantity": "saddle's energy from the gas", "definition": "The energy of the saddle less that of the reactants apart. It's negative where the saddle lies below the gas's level.", "eV": {"r²SCAN+rVV10": -1.25, "HSE06-D3(BJ)": -1.27, "rev-vdW-DF2": -1.13, "RPBE": -0.67}, "agreement": "The slab's 3 methods with dispersion agree on the sign, and span 0.14 eV, or 11% of r²SCAN+rVV10's value. RPBE, without dispersion, has the same sign as r²SCAN+rVV10.", "zero_point_term_to_add_eV": {"r²SCAN+rVV10": -0.01}}, {"quantity": "reverse barrier", "definition": "The energy of the saddle less that of the path's end.", "eV": {"r²SCAN+rVV10": 1.59, "HSE06-D3(BJ)": 1.74, "rev-vdW-DF2": 1.45, "RPBE": 1.68}, "agreement": "The slab's 3 methods with dispersion span 0.29 eV, or 18% of r²SCAN+rVV10's value.", "zero_point_term_to_add_eV": {"r²SCAN+rVV10": -0.09}}, {"quantity": "adsorption energy", "definition": "The energy of the path's start less that of the reactants apart. It's negative where the gas binds, before it reacts. Only places near the reacting sites were searched.", "eV": {"r²SCAN+rVV10": -1.48, "HSE06-D3(BJ)": -1.5, "rev-vdW-DF2": -1.26, "RPBE": -0.89}, "agreement": "The slab's 3 methods with dispersion agree on the sign, and span 0.24 eV, or 16% of r²SCAN+rVV10's value. RPBE, without dispersion, has the same sign as r²SCAN+rVV10.", "zero_point_term_to_add_eV": {"r²SCAN+rVV10": 0.13}}, {"quantity": "reaction energy", "definition": "The energy of the path's end less that of the reactants apart. It's negative where the step releases energy. The product is the minimum in which this path ends, and may not be the lowest.", "eV": {"r²SCAN+rVV10": -2.85, "HSE06-D3(BJ)": -3.01, "rev-vdW-DF2": -2.58, "RPBE": -2.36}, "agreement": "The slab's 3 methods with dispersion agree on the sign, and span 0.43 eV, or 15% of r²SCAN+rVV10's value. RPBE, without dispersion, has the same sign as r²SCAN+rVV10.", "zero_point_term_to_add_eV": {"r²SCAN+rVV10": 0.08}}], "rate_constants": {"about": "log₁₀ of rates in s⁻¹ over one saddle at one site, by harmonic transition-state theory. Each takes its method's energies, and r²SCAN+rVV10's quantum vibrations of the atoms that the zero-point terms cover, with those under 50 cm⁻¹ raised to that. The spread is that of the methods with dispersion. It isn't the whole error, since tunnelling, other paths, anharmonic motion and the other atoms' entropy are left out. None is given where a barrier is too low for the theory, or from a molecule that the method binds by under 3kT. They haven't been checked against measurements, and aren't rates of growth or etching.", "tables": [{"of": "From the path's start over the saddle. The molecule can desorb instead, so this doesn't rank gases by how readily they react.", "rates": [{"celsius": 700, "log10_per_second": {"r²SCAN+rVV10": 11.6, "HSE06-D3(BJ)": 11.6, "rev-vdW-DF2": null, "RPBE": 11.7}}, {"celsius": 900, "log10_per_second": {"r²SCAN+rVV10": 11.7, "HSE06-D3(BJ)": 11.7, "rev-vdW-DF2": null, "RPBE": 11.8}}, {"celsius": 1100, "log10_per_second": {"r²SCAN+rVV10": 11.8, "HSE06-D3(BJ)": 11.8, "rev-vdW-DF2": null, "RPBE": 11.9}}]}, {"of": "Backwards from the path's end over the saddle.", "rates": [{"celsius": 700, "log10_per_second": {"r²SCAN+rVV10": 4.3, "HSE06-D3(BJ)": 3.6, "rev-vdW-DF2": 5.1, "RPBE": 3.8}, "spread_in_decades": 1.5}, {"celsius": 900, "log10_per_second": {"r²SCAN+rVV10": 5.6, "HSE06-D3(BJ)": 5.0, "rev-vdW-DF2": 6.3, "RPBE": 5.3}, "spread_in_decades": 1.3}, {"celsius": 1100, "log10_per_second": {"r²SCAN+rVV10": 6.6, "HSE06-D3(BJ)": 6.1, "rev-vdW-DF2": 7.1, "RPBE": 6.3}, "spread_in_decades": 1.0}]}]}, "states": {"about": "All of these are r²SCAN+rVV10's, unless a key names another method. An atom's number is its place in the cell, and a bonded neighbour is any atom within about 1.3 times the sum of the covalent radii, which at a saddle can be a mere contact. Energies count from the surface before the step, with any arriving gas far away. An imaginary wavenumber is from DFT's curvature along a direction that the optimiser's model gave, so its size is a lower limit. Stiff vibrations are the harmonic ones above 1300 cm⁻¹, of the atoms around the reacting bonds alone. A slab's gap and edges are those of the whole thin slab at its k-points, surface states and underside included, so they aren't the material's own. Those points omit Γ, so they can overstate even the slab's gap, and serve only to compare states. Where a molecule has no bound empty level, its LUMO is a state of its box. The dipole is the whole cell's, and is positive where its positive end is on top.", "in_order": [{"state": "the surface before the step", "is": "a minimum", "bonded_neighbours_Å": {"N4": "Ga16 1.85, Ga13 1.85, Ga18 1.85", "Ga119": "N5 1.95, N8 1.95, N10 1.95"}, "bader_charges_e": {"N4": -1.61, "Ga119": 1.39}, "gap_eV": {"r²SCAN+rVV10": 1.23, "HSE06-D3(BJ)": 1.93}, "band_edges_from_the_vacuum_eV": {"r²SCAN+rVV10": {"highest_filled": -5.01, "lowest_empty": -3.78}, "HSE06-D3(BJ)": {"highest_filled": -5.23, "lowest_empty": -3.3}}, "dipole_e_Å": -0.21}, {"state": "the arriving gas", "is": "a molecule of NH₃", "lengths_Å": {"N121–H122": 1.01}, "stiff_vibrations_per_cm": [1670, 1671, 3473, 3592, 3595], "bonded_neighbours_Å": {"N121": "H122 1.01, H123 1.01, H124 1.01", "H122": "N121 1.01"}, "bader_charges_e": {"N121": -1.05, "H122": 0.35}, "homo_lumo_gap_eV": {"r²SCAN+rVV10": 6.23, "HSE06-D3(BJ)": 6.76}}, {"state": "the path's start", "is": "a minimum", "energy_eV": -1.48, "lengths_Å": {"N121–Ga119": 2.06, "H122–N4": 2.48, "N121–H122": 1.03}, "stiff_vibrations_per_cm": [1624, 1644, 3200, 3496, 3577], "bonded_neighbours_Å": {"N4": "Ga16 1.86, Ga13 1.86, Ga18 1.87", "Ga119": "N5 1.97, N8 1.97, N10 1.98, N121 2.06", "N121": "H123 1.01, H124 1.01, H122 1.03, Ga119 2.06", "H122": "N121 1.03"}, "bader_charges_e": {"N4": -1.63, "Ga119": 1.61, "N121": -1.14, "H122": 0.47, "sum over the atoms from the gas": 0.14}, "gap_eV": {"r²SCAN+rVV10": 1.17, "HSE06-D3(BJ)": 1.85}, "dipole_e_Å": 0.42}, {"state": "the saddle", "is": "a saddle", "energy_eV": -1.25, "lengths_Å": {"N121–Ga119": 2.02, "H122–N4": 1.44, "N121–H122": 1.27}, "angles_deg": {"H122–N121–Ga119": 100, "N121–H122–N4": 167}, "imaginary_wavenumber_per_cm": 1187, "stiff_vibrations_per_cm": [1470, 1549, 1589, 3461, 3554], "bonded_neighbours_Å": {"N4": "Ga13 1.90, Ga16 1.90, Ga18 1.90", "Ga119": "N8 1.98, N5 1.98, N121 2.02, N10 2.12", "N121": "H124 1.02, H123 1.02, H122 1.27, Ga119 2.02", "H122": "N121 1.27"}, "bader_charges_e": {"N4": -1.6, "Ga119": 1.57, "N121": -1.19, "H122": 0.5, "sum over the atoms from the gas": 0.06}, "gap_eV": {"r²SCAN+rVV10": 1.12, "HSE06-D3(BJ)": 1.84}, "dipole_e_Å": 0.1}, {"state": "the path's end", "is": "a minimum", "energy_eV": -2.85, "lengths_Å": {"N121–Ga119": 1.84, "H122–N4": 1.02, "N121–H122": 4.0}, "stiff_vibrations_per_cm": [1559, 3469, 3497, 3584], "bonded_neighbours_Å": {"N4": "H122 1.02, Ga13 1.91, Ga16 1.91, Ga18 1.94", "Ga119": "N121 1.84, N10 2.06, N5 2.06, N8 2.06", "N121": "H124 1.01, H123 1.01, Ga119 1.84", "H122": "N4 1.02"}, "bader_charges_e": {"N4": -1.49, "Ga119": 1.67, "N121": -1.25, "H122": 0.38, "sum over the atoms from the gas": -0.16}, "gap_eV": {"r²SCAN+rVV10": 1.11, "HSE06-D3(BJ)": 1.84}, "dipole_e_Å": -0.28}]}, "structures": {"about": "Positions in Å of the reacting groups and the atoms that hold them, with the vacuum along +z. The slab is periodic in its plane, so two bonded atoms may be printed a cell apart. The minima and saddles are r²SCAN+rVV10's.", "the path's start": "N4 4.56 1.63 16.69; N5 1.89 3.27 16.69; N8 4.47 4.76 16.69; N10 1.91 6.22 16.77; Ga13 3.73 0.12 15.97; Ga16 6.28 1.59 15.97; Ga18 3.71 3.10 15.91; Ga119 2.78 4.71 17.71; N121 3.44 3.59 19.31; H122 3.87 2.84 18.75; H123 2.72 3.18 19.89; H124 4.16 4.01 19.88", "the saddle": "N4 4.54 1.68 16.71; N5 1.90 3.25 16.63; N8 4.49 4.75 16.63; N10 1.94 6.18 16.82; Ga13 3.72 0.12 16.00; Ga16 6.29 1.60 16.00; Ga18 3.70 3.13 15.81; Ga119 2.89 4.53 17.77; N121 3.73 3.07 18.87; H122 4.17 2.31 17.95; H123 3.09 2.53 19.45; H124 4.51 3.36 19.46", "the path's end": "N4 4.58 1.60 16.56; N5 1.91 3.29 16.75; N8 4.45 4.76 16.75; N10 1.90 6.23 16.75; Ga13 3.69 0.04 15.92; Ga16 6.38 1.59 15.92; Ga18 3.66 3.20 15.93; Ga119 2.75 4.76 17.91; N121 2.88 4.54 19.73; H122 4.57 1.62 17.58; H123 1.97 4.48 20.18; H124 3.38 5.30 20.18"}, "run_times": ["relaxations with the learned potential PET-MAD and D3(BJ) (120 atoms): 26 s on 8 vCPUs (Intel Xeon).", "search for the step's paths with the learned potential PET-MAD and D3(BJ) (124 atoms): 2,283 s on 16 vCPUs (Intel Xeon).", "r²SCAN+rVV10 relaxation in our DFT code, with the learned potential PET-MAD choosing the steps, 3 runs (120 to 124 atoms): 55 to 210 s each on 16 vCPUs (AMD EPYC, Intel Xeon).", "r²SCAN+rVV10 single point in our DFT code, with a search for lower electronic states, 6 runs (120 to 124 atoms): 107 to 195 s each on 16 vCPUs (AMD EPYC, Intel Xeon, Intel Xeon 6975P-C).", "r²SCAN+rVV10 relaxation of a molecule in our DFT code, with the learned potential PET-MAD choosing the steps (4 atoms): 12 s on 8 vCPUs (AMD EPYC).", "r²SCAN+rVV10 single point of a molecule in our DFT code, with a search for lower electronic states (4 atoms): 13 s on 8 vCPUs (AMD EPYC).", "r²SCAN+rVV10 search for saddles and their ends in our DFT code, with the learned potential PET-MAD choosing the steps (124 atoms): 787 s on 16 vCPUs (Intel Xeon).", "rev-vdW-DF2 single point of a molecule in our DFT code, with a search for lower electronic states (4 atoms): 10 s on 8 vCPUs (AMD EPYC).", "RPBE single point of a molecule in our DFT code, with a search for lower electronic states (4 atoms): 6 s on 8 vCPUs (AMD EPYC).", "HSE06-D3(BJ) single point of a molecule in our DFT code, with a search for lower electronic states (4 atoms): 11 s on 8 vCPUs (AMD EPYC).", "rev-vdW-DF2 single point in our DFT code, with a search for lower electronic states (120 atoms): 91 s on 16 vCPUs (AMD EPYC).", "RPBE single point in our DFT code, with a search for lower electronic states (120 atoms): 56 s on 16 vCPUs (AMD EPYC).", "HSE06-D3(BJ) single point in our DFT code, with a search for lower electronic states (120 atoms): 28 s on one H200.", "rev-vdW-DF2 single points on 3 structures in our DFT code, with a search for lower electronic states (124 atoms): 704 s on 16 vCPUs (Intel Xeon).", "RPBE single points on 3 structures in our DFT code, with a search for lower electronic states (124 atoms): 334 s on 16 vCPUs (AMD EPYC).", "HSE06-D3(BJ) single points on 3 structures in our DFT code, with a search for lower electronic states (124 atoms): 2,207 s on 16 vCPUs (AMD EPYC).", "r²SCAN+rVV10 force constants by finite differences in our DFT code, 4 runs (120 to 124 atoms): 1,167 to 1,573 s each on 16 vCPUs (AMD EPYC, AMD EPYC 9755, Intel Xeon).", "r²SCAN+rVV10 force constants by finite differences in our DFT code (4 atoms): 40 s on 8 vCPUs (AMD EPYC)."]}